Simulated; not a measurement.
{"formula": "Tl6I5F", "space_group": "C2/m", "property": "relaxed structure and formation energy", "method": {"name": "r²SCAN+rVV10", "program": "our DFT code"}, "notes": ["The values with spin–orbit coupling rest on a further run, with no atom moved. All the others leave it out. In our tests on six compounds, our DFT code and VASP differed by 0.01 eV per atom on average in the coupling's effect on the formation energy.", "The hull is built from a list of measured and predicted phases of these elements, in the same method. Most of those were relaxed by a learned potential and then loosely by DFT, which in a few left the potential's cell as it was.", "Without spin–orbit coupling, which lowers free atoms of Tl, Pb, Bi and Po, the cohesive energy is too high.", "A label such as Tl1 counts that element's sites, in the structure's order.", "The formation energy is relative to hcp Tl, solid I₂ and F₂ molecules.", "Our list of phases has no other structure of this formula, so none was compared.", "Without spin–orbit coupling, the gap in r²SCAN+rVV10 of a halide of Tl or Pb is typically about 10% too narrow.", "With spin–orbit coupling a gap in r²SCAN+rVV10 is usually too narrow, so it needn't be nearer the real one than the gap without."], "values": {"formation_energy_eV_per_atom": -0.866, "energy_above_hull_meV_per_atom": 52, "cohesive_energy_eV_per_atom": 2.72, "band_gap_eV": 1.93, "gap_is_direct": true, "least_direct_gap_eV": 1.93, "density_g_per_cm3": 7.1, "volume_Å3_per_atom": 36.63, "magnetic_order": "none", "formation_energy_with_spin_orbit_eV_per_atom": -0.784, "band_gap_with_spin_orbit_eV": 1.65, "least_direct_gap_with_spin_orbit_eV": 1.65, "dimensions_of_bonding": 3, "is_polar": false, "nearest_neighbours_Å": {"Tl–F": 2.71, "Tl–I": 3.36}, "neighbours": {"Tl1": "1 F at 2.71 Å, 4 I (2 at 3.38 and 2 at 3.57 Å) and 2 Tl at 3.75 Å [1 more I at 4.03 Å]", "Tl2": "1 F at 2.89 Å, 5 I at 3.36 to 3.54 Å and 2 Tl at 3.75 Å", "I1": "4 Tl at 3.36 Å", "I2": "6 Tl (2 at 3.42, 2 at 3.44 and 2 at 3.57 Å)", "I3": "6 Tl (2 at 3.38, 2 at 3.41 and 2 at 3.54 Å)", "F": "6 Tl (2 at 2.71 and 4 at 2.89 Å)"}, "lowest_mixture_of_other_formulas": [{"formula": "TlI", "space_group": "Cmcm", "share_of_atoms": 0.833, "formation_energy_eV_per_atom": -0.724, "structure_is_from": "the Materials Project"}, {"formula": "TlF", "space_group": "Pbcm", "share_of_atoms": 0.167, "formation_energy_eV_per_atom": -1.889, "structure_is_from": "the Materials Project"}], "energy_above_that_mixture_meV_per_atom": 52}, "structure": {"cell": {"a": 7.896, "b": 14.857, "c": 8.17, "beta": 113.49}, "sites": [["Tl", "4i", 0.3308, 0, 0.7307], ["Tl", "8j", 0.209, 0.3518, 0.7157], ["I", "2a", 0, 0, 0], ["I", "4g", 0, 0.3045, 0], ["I", "4h", 0, 0.1496, 0.5], ["F", "2d", 0, 0.5, 0.5]], "relaxed_in": "r²SCAN+rVV10", "before_relaxation": {"source": "a calculated one from the Alexandria database", "space_group": "C2/m", "cell": {"a": 8.426, "b": 14.861, "c": 8.565, "beta": 110.88}, "sites": [["Tl", "4i", 0.3216, 0, 0.6903], ["Tl", "8j", 0.244, 0.3418, 0.7446], ["I", "2a", 0, 0, 0], ["I", "4g", 0, 0.3218, 0], ["I", "4h", 0, 0.1591, 0.5], ["F", "2d", 0, 0.5, 0.5]]}}, "notes_on_the_results": {"notes": ["DFT reaches this structure both by itself and after a learned potential has taken the relaxation's first steps. No distortion of lower symmetry was looked for, except any that an order of spins or orbitals brings, so the crystal may be unstable against one.", "Through its 4 I and 1 F, Tl1 shares edges with 8 Tl, and corners with 9 Tl (Tl–I/F–Tl 95 to 180°). Through its 5 I and 1 F, Tl2 shares edges with 10 Tl, and corners with 8 Tl (Tl–I/F–Tl 95 to 180°).", "No moments survive from a start with parallel spins.", "The band gap is direct, at Γ."], "on_the_method": {"known_error": "On compounds with a large volume per atom in our tests, it missed measured formation enthalpies by 0.06 eV per atom and volumes by 1.7% on average. Its competing phases and elements may have used any of our builds. Put on one zero, their energies agreed within 0.13 meV per atom in nine of ten, but about one magnetic run in fifty ended in another state."}}, "run_times": {"relaxation_and_ground_state": ["The learned potential PET-MAD, first guess at the structure, which DFT may not use (12 atoms): 13 s on 4 vCPUs (Intel Xeon).", "Our DFT code, r²SCAN+rVV10 single point, 3 runs (12 atoms): from 19 s (20 k-points) to 42 s (3×3×3 k-mesh, spin-polarised) on 4 vCPUs (Intel Xeon), summing to 99 s.", "Our DFT code, r²SCAN+rVV10 relaxation, 4 runs (12 atoms): from 4 s (20 k-points, 4 steps) to 22 s (3×3×3 k-mesh, 9 steps) on 16 vCPUs, summing to 43 s.", "Our DFT code, r²SCAN+rVV10 single point with band energies (12 atoms, 3×3×3 k-mesh, bands at 66 k-points): 18 s on 16 vCPUs (Intel Xeon).", "Our DFT code, r²SCAN+rVV10 single point with band energies (12 atoms, 3×3×3 k-mesh, bands at 5 k-points): 18 s on 4 vCPUs (Intel Xeon).", "Our DFT code, r²SCAN+rVV10+SOC single point with band energies, 2 runs (12 atoms, 20 k-points): 28 s (bands at 9 k-points) and 35 s (with a search for the band edges over many further k-points) on 16 vCPUs (Intel Xeon).", "Together these used 42 vCPU-minutes."]}}